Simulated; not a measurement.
{"series": "Capture at the levels of N_O in bixbyite Y₂O₃", "what_changes": "the charge", "about": "These values are gathered from the members' own records, and the series may have further members that aren't given here. A pair of members is compared in the methods that have both. The methods disagree on it if two put it in opposite orders, each by more than any stated margin, and it's otherwise too close to tell if one is within that margin. Signs are counted likewise. A percentage is null where the mean size is within the margin. Agreement between methods doesn't show that they're right.", "quantities": [{"quantity": "the level above the valence band, in eV", "methods_and_checks": ["DFT, in supercells of 120 to 224 sites, with the screened hybrid HSE06, r²SCAN with 1/ε∞ of exact exchange (DD-r²SCAN), the middle-range hybrid HISS and plain r²SCAN. Each has its own band edges and its own curves, along the line between the two charges' minima. A small v is a vacancy. HSE06's levels passed their lab check, missing 55 measured ones, mostly in Si, Ge and GaN, by 0.13 eV on average (10% of the gap), while HISS's and r²SCAN's failed it. HSE06's differences within a host missed by 0.14 eV, nearly their own mean size, its only three in oxides were about 0.4 eV too shallow, and no gate oxide or silicon nitride was checked."], "members": [{"member": "(+3/+2)", "note": "+3 is never the stable charge. Its own record has further notes. In N_O(+3), N has left its site.", "HSE06": 1.2, "DD-r²SCAN": 1.89, "HISS": 1.68, "r²SCAN": 0.45}, {"member": "(+2/+1)", "note": "+1 is never the stable charge. Its own record has further notes.", "HSE06": 2.06, "DD-r²SCAN": 2.79, "HISS": 2.66, "r²SCAN": 1.23}, {"member": "(+1/0)", "note": "+1 is never the stable charge. Its own record has further notes.", "HSE06": 1.49, "DD-r²SCAN": 1.87, "HISS": 1.85, "r²SCAN": 0.57}, {"member": "(0/-1)", "HSE06": 2.44, "DD-r²SCAN": 3.29, "HISS": 3.19, "r²SCAN": 1.71}], "agreement": {"margin": 0.03, "all methods": {"on_each_member's_sign": {"agree": 4, "disagree": 0}, "on_each_pair's_order": {"agree": 5, "disagree": 0}}, "DD-r²SCAN against HSE06": {"on_each_member's_sign": {"agree": 4, "disagree": 0}, "on_each_pair's_order": {"agree": 5, "disagree": 0}, "mean_difference": 0.663, "mean_absolute_difference_as_percent_of_the_mean_size": 36.9, "mean_absolute_difference_in_changes_between_members_as_percent_of_their_mean_size": 33.8}, "HISS against HSE06": {"on_each_member's_sign": {"agree": 4, "disagree": 0}, "on_each_pair's_order": {"agree": 6, "disagree": 0}, "mean_difference": 0.548, "mean_absolute_difference_as_percent_of_the_mean_size": 30.5, "mean_absolute_difference_in_changes_between_members_as_percent_of_their_mean_size": 30.1}, "r²SCAN against HSE06": {"on_each_member's_sign": {"agree": 4, "disagree": 0}, "on_each_pair's_order": {"agree": 6, "disagree": 0}, "mean_difference": -0.807, "mean_absolute_difference_as_percent_of_the_mean_size": 44.9, "mean_absolute_difference_in_changes_between_members_as_percent_of_their_mean_size": 15.2}}}, {"quantity": "the mean of the two charges' relaxation energies, in eV", "methods_and_checks": ["DFT, in supercells of 120 to 224 sites, with the screened hybrid HSE06, r²SCAN with 1/ε∞ of exact exchange (DD-r²SCAN), the middle-range hybrid HISS and plain r²SCAN. Each has its own band edges and its own curves, along the line between the two charges' minima. A small v is a vacancy. These missed their lab check: 20 in HSE06, mostly in GaN, were too large by 0.17 eV on average (53% of their mean), as an offset and not a factor, though changes within a host were good to 28%."], "members": [{"member": "(+3/+2)", "note": "+3 is never the stable charge. Its own record has further notes. In N_O(+3), N has left its site. r²SCAN's rests on an extended curve.", "HSE06": 1.31, "DD-r²SCAN": 1.39, "HISS": 1.44, "r²SCAN": 1.12}, {"member": "(+2/+1)", "note": "+1 is never the stable charge. Its own record has further notes.", "HSE06": 1.31, "DD-r²SCAN": 1.36, "HISS": 1.38, "r²SCAN": 1.21}, {"member": "(+1/0)", "note": "+1 is never the stable charge. Its own record has further notes. r²SCAN's rests on an extended curve.", "HSE06": 3.09, "DD-r²SCAN": 3.39, "HISS": 3.46, "r²SCAN": 2.73}, {"member": "(0/-1)", "DD-r²SCAN": 1.13, "HISS": 1.15}]}, {"quantity": "the classical barrier to capturing an electron, in eV, where the level is in the gap and the curves give one under 2.5", "methods_and_checks": ["DFT, in supercells of 120 to 224 sites, with the screened hybrid HSE06, r²SCAN with 1/ε∞ of exact exchange (DD-r²SCAN), the middle-range hybrid HISS and plain r²SCAN. Each has its own band edges and its own curves, along the line between the two charges' minima. A small v is a vacancy. These missed their lab check: half of 16 in HSE06 were 0.12 to 2.3 eV where the measured activation energy is under 0.09, so a high one doesn't show that the real capture is slow."], "members": [{"member": "(+3/+2)", "note": "+3 is never the stable charge. Its own record has further notes. In N_O(+3), N has left its site."}, {"member": "(+2/+1)", "note": "+1 is never the stable charge. Its own record has further notes."}, {"member": "(+1/0)", "note": "+1 is never the stable charge. Its own record has further notes. HSE06's, DD-r²SCAN's, HISS's and r²SCAN's rest on an extended curve.", "HSE06": 0.01, "DD-r²SCAN": 0.0, "HISS": 0.02, "r²SCAN": 0.0}, {"member": "(0/-1)"}]}, {"quantity": "the classical barrier to capturing a hole, in eV, where the level is in the gap and the curves give one under 2.5", "methods_and_checks": ["DFT, in supercells of 120 to 224 sites, with the screened hybrid HSE06, r²SCAN with 1/ε∞ of exact exchange (DD-r²SCAN), the middle-range hybrid HISS and plain r²SCAN. Each has its own band edges and its own curves, along the line between the two charges' minima. A small v is a vacancy. These missed their lab check: half of 16 in HSE06 were 0.12 to 2.3 eV where the measured activation energy is under 0.09, so a high one doesn't show that the real capture is slow."], "members": [{"member": "(+3/+2)", "note": "+3 is never the stable charge. Its own record has further notes. In N_O(+3), N has left its site.", "HSE06": 0.0, "DD-r²SCAN": 0.05, "HISS": 0.01}, {"member": "(+2/+1)", "note": "+1 is never the stable charge. Its own record has further notes.", "r²SCAN": 0.0}, {"member": "(+1/0)", "note": "+1 is never the stable charge. Its own record has further notes.", "DD-r²SCAN": 0.04, "HISS": 0.06}, {"member": "(0/-1)", "note": "DD-r²SCAN's rests on an extended curve."}]}]}